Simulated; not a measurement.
{"formula": "Cu3Se2", "space_group": "P-42_1m", "property": "electric field gradients and quadrupole couplings", "method": {"name": "r²SCAN", "program": "dft", "known_error": "In our tests on 74 crystals, none a known magnet or with a U, 83 quadrupole couplings lay typically 10% from the measured ones, but small ones can be far off, and in four salts with nearly degenerate d orbitals Fe's Mössbauer splittings were mostly 1.6 to 3 times too large."}, "notes": ["The gradients are for atoms at rest. Vzz is the tensor's principal value of largest size. A coupling is the size of eQVzz/h, for the isotope's tabulated quadrupole moment Q (Stone, IAEA, INDC(NDS)-0833, 2021). A site's number counts its element's sites in the structure's order.", "The gradients are those of the magnetic state, whose order, uneven filling of the orbitals or slight distortion can give a site a gradient or an asymmetry that the structure's symmetry forbids. Where it makes a site's atoms differ, the largest is given. An NQR line leaves out the hyperfine field of that order, which would split it."], "caution": "Some of these results are doubtful; see the notes after them.", "structure": {"cell": {"a": 6.336, "c": 4.32}, "sites": [["Cu", "2a", 0, 0, 0], ["Cu", "4e", 0.145, 0.645, 0.2396], ["Se", "4e", 0.2697, 0.7697, 0.7356]], "relaxed_in": "r²SCAN", "starting_structure": "a measured one from the Crystallography Open Database"}, "values": {"sites": {"Cu1": {"Vzz_1e21_V_per_m2": 1.66, "asymmetry": 0.0, "Vzz_axis": "along c", "isotope": "63Cu", "quadrupole_coupling_size_MHz": 8.81, "highest_NQR_line_MHz": 4.4}, "Cu2": {"Vzz_1e21_V_per_m2": 2.5, "asymmetry": 0.85, "Vzz_axis": "at right angles to c", "isotope": "63Cu", "quadrupole_coupling_size_MHz": 13.3, "highest_NQR_line_MHz": 7.41}, "Se": {"Vzz_1e21_V_per_m2": 5.57, "asymmetry": 0.83}}}, "ground_state": {"method": "r²SCAN", "program": "dft", "energy_above_hull_meV_per_atom": 0, "magnetic_order": "ferromagnetic", "kind_of_order_is_decided_in_this_method": false}, "notes_on_the_results": {"notes": ["By Löwdin's projections, Cu1's d orbitals hold 9.76 electrons, and dxy + dx²−y² − (dxz + dyz)/2 − dz² is −0.05, with z along the axis of Vzz; Cu2's d orbitals hold 9.75 electrons, and dxy + dx²−y² − (dxz + dyz)/2 − dz² is +0.07, with z along the axis of Vzz. These counts move charge from anions to cations, so they compare only between sites with like neighbours, and to about 0.03 electron. A positive imbalance makes Vzz more positive, but uneven p orbitals, which aren't counted, often outweigh it.", "At Se, a coarser mesh of k-points may change the gradient by up to a quarter, or by 0.04 × 10²¹ V/m² where it is small.", "Where the asymmetry is near 1, Vzz's sign and axis say little.", "The remaining notes are on the crystal's structure and ground state.", "The magnetic order is undecided, since the lowest states are too close to rank with confidence. DFT often gives a metal weak moments that the real one lacks, so this one's may not be real."]}, "run_times": {"this_property": ["r²SCAN single point with electric field gradients, 2 runs (10 atoms, spin-polarised): 74 s (1,000 k-points) and 2.4 min (2,106 k-points) on 16 vCPUs (AMD EPYC).", "r²SCAN single point (10 atoms, 504 k-points, spin-polarised): 2.6 min on 4 vCPUs (AMD EPYC).", "Together these used 68 vCPU-minutes."]}}